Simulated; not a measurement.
{"material": "amorphous Ge₉Te₈₄S₇", "nominal_atomic_percent": {"Ge": 9.0, "S": 7.0, "Te": 84.0}, "how_its_cells_were_made": "A learned potential (a NEP) cooled 6 melts of about 100 atoms (starting temperature 1200 K) at 0.7 K/ps, under 0.3 GPa, and another, PET-MAD, annealed them. VASP, in r²SCAN+rVV10 without spin, then relaxed each glass's atoms and volume at 0 K. The melts were cooled under a load, which was chosen to bring six trial glasses near their measured densities. So fast a quench leaves more disorder than a real glass has, and the composition may really crystallise or unmix.", "cell": "Number 3 of 6. One cell's values scatter about the glass's.", "atoms_in_the_cell": {"Ge": 9, "S": 7, "Te": 84}, "structure": {"method": "A learned potential's quench, last relaxed in r²SCAN+rVV10 by our DFT code.", "cubic_cell_side_angstrom": 15.334, "positions_angstrom": {"Ge": [[0.02, 4.07, 15.0], [11.92, 8.76, 0.33], [9.52, 5.22, 0.78], [7.87, 3.48, 14.3], [15.09, 1.64, 12.0], [13.63, 3.75, 9.61], [13.01, 5.82, 2.23], [0.83, 0.65, 1.53], [1.7, 3.27, 9.61]], "S": [[14.05, 3.07, 13.32], [1.36, 1.09, 3.71], [13.87, 1.59, 10.12], [7.49, 4.25, 1.05], [0.19, 4.91, 9.87], [9.86, 4.49, 14.0], [1.9, 2.02, 11.47]], "Te": [[1.26, 1.99, 7.36], [9.14, 2.94, 10.33], [9.3, 7.8, 0.79], [8.65, 11.18, 7.13], [3.72, 10.42, 14.24], [1.59, 5.43, 13.22], [5.17, 3.58, 6.66], [13.61, 12.77, 7.46], [10.62, 5.03, 7.0], [13.75, 1.56, 1.36], [3.68, 5.98, 14.94], [1.64, 13.54, 0.96], [1.22, 8.22, 5.38], [2.37, 6.59, 2.0], [9.5, 2.05, 6.03], [5.87, 4.0, 4.03], [6.7, 1.61, 10.45], [3.78, 12.56, 12.38], [7.34, 6.95, 7.11], [10.0, 9.01, 3.7], [12.96, 0.1, 7.15], [13.32, 0.87, 4.12], [14.9, 6.0, 5.75], [10.16, 15.2, 1.6], [3.79, 1.16, 3.29], [5.9, 8.22, 11.32], [11.25, 11.0, 9.87], [4.01, 4.53, 9.65], [14.95, 14.74, 13.25], [4.57, 15.21, 5.64], [13.29, 5.97, 14.99], [6.33, 9.51, 6.66], [11.89, 14.64, 14.76], [12.97, 3.51, 7.06], [10.93, 4.31, 2.73], [10.93, 14.38, 10.97], [2.47, 4.13, 6.11], [2.58, 11.31, 6.79], [7.83, 11.38, 1.04], [4.73, 11.98, 8.44], [7.89, 5.89, 4.65], [5.88, 12.95, 4.55], [10.58, 12.33, 13.93], [10.86, 9.84, 6.38], [2.35, 8.76, 12.04], [1.09, 14.0, 9.19], [9.48, 8.73, 13.17], [7.36, 5.89, 11.15], [4.63, 8.03, 2.73], [6.75, 9.36, 13.75], [10.79, 11.18, 1.19], [4.01, 0.28, 14.49], [3.73, 7.3, 6.18], [8.9, 9.6, 10.44], [5.89, 4.15, 12.69], [14.91, 4.48, 3.45], [8.46, 13.84, 5.01], [8.04, 1.09, 3.97], [3.78, 14.45, 9.57], [14.64, 8.52, 9.16], [3.53, 10.55, 2.98], [11.52, 6.91, 8.86], [8.23, 0.89, 14.26], [14.7, 12.04, 1.39], [2.39, 2.32, 0.17], [11.81, 13.99, 3.48], [1.77, 13.5, 5.23], [14.67, 12.04, 5.03], [4.89, 12.01, 1.04], [13.03, 9.36, 11.23], [7.32, 10.1, 3.54], [12.97, 8.35, 2.91], [3.23, 7.09, 8.94], [7.19, 14.96, 8.57], [10.64, 1.56, 12.27], [7.53, 12.46, 10.23], [1.51, 10.14, 9.7], [6.2, 0.35, 0.82], [11.87, 5.11, 10.94], [0.17, 8.13, 13.74], [0.27, 12.63, 11.45], [6.43, 13.31, 12.6], [14.27, 10.83, 14.27], [10.22, 15.14, 8.38]]}}, "density": {"method": "The volume that VASP's r²SCAN+rVV10 gave after the learned potential's quench.", "known_error": "It was about 4% under the measured density in 32 chalcogenide glasses and films.", "g_per_cm3": 5.34}, "thermal_conductivity": {"method": "Calculated by the harmonic theory of Allen and Feldman, in r²SCAN+rVV10 without spin, by our plane-wave PAW DFT code. That relaxed the cell's atoms again at its volume, to 0.003 eV/Å, and found its force constants by perturbation theory, at 300 eV and Γ. They were interpolated to 4×4×4 wavevectors. The long-ranged forces of the Born charges are left out in this cell, where the filled and empty levels at that k-point, which may be a defect's, lie within 0.5 eV, and the levels there are smeared by 0.05 eV. A mode's diffusivity sums its couplings to the others by the heat flux, and we gave that sum's delta function a Gaussian's standard deviation of 0.26 meV, which is four spacings of the lower half of the modes. The modes have Bose–Einstein statistics, and the structure is frozen at every temperature. Anharmonicity, the long free paths of sound waves, any electrons' heat and a film's interfaces are left out.", "known_error": "It usually reads low, and it failed its check on changes. For about 35 chalcogenide glasses and films at room temperature, it gave a median of about 0.75 of the measured value, and 0.6 to 1.15 for eight in ten. Most bulk selenides read about 0.7, as did Ge₂Sb₂Te₅, the best-measured film, while one laboratory's films and two Te-rich glasses mostly read high. It followed the changes among bulk Ge–Ga–Se glasses, but among like tellurides it did worse than assuming none. Other temperatures are unchecked, and many such glasses soften or crystallise below 600 K.", "at_300_k_w_per_m_k": 0.124, "along_x_y_and_z_at_300_k_w_per_m_k": [0.13, 0.121, 0.121], "by_temperature_w_per_m_k": {"100 K": 0.118, "150 K": 0.121, "200 K": 0.123, "250 K": 0.124, "300 K": 0.124, "400 K": 0.124, "500 K": 0.125, "600 K": 0.125}}, "run_times": ["r²SCAN+rVV10 relaxation, perturbation theory and Allen–Feldman sums in our DFT code (100 atoms): 3,440 s on 16 vCPUs (AMD EPYC)."]}